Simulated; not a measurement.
{"fragment": "CHCHCCHCH", "formula": "C5H4", "face": "Rh(100)", "about": "Part of a network of reactions for the thermal atomic layer deposition of Rh on itself. The slab was cut from the crystal at rev-vdW-DF2's lattice (a = 3.811 Å), and is 7.6 Å thick, with its lowest 60% of atoms held. In rev-vdW-DF2 its surface energy is 14% above that of the lowest face that was tried, (111). In rev-vdW-DF2's tests of this slab with Cl, CO and an adatom, a finer k-mesh than the energies' moved an energy of adsorption by up to 0.01 eV (0.6%), a wider cell (where the site was the same) by 0.007 eV (0.4%), and more held layers by 0.02 eV (1.1%), where the percentages are of those energies' mean size.", "method": "Plane-wave PAW DFT. rev-vdW-DF2 made the structures and vibrations, from starts that learned potentials proposed, and r²SCAN+rVV10, optB88-vdW and RPBE are single points on those structures. optB88-vdW is close kin to rev-vdW-DF2, so their agreement shows little, and RPBE has no dispersion, so it binds large fragments too weakly. A star marks what is adsorbed. Each fragment is alone in its cell on a clean face, where a film that grows is crowded and rough. Energies are electronic, with no zero-point energy unless they say so. The slab is Rh80, with its lowest 48 atoms held, in a cell of 1.16 nm² by 25 Å, with a dipole correction. Its k-mesh is 2×2 shifted for structures and 3×3 for energies, which are extrapolated from a Gaussian smearing of 0.2 eV. Each energy had a search for lower electronic states. rev-vdW-DF2's also tested for a magnet, and the other methods have spin only where it found one. Free molecules and solids were relaxed in rev-vdW-DF2 too, in cells and meshes of their own, and each method has one cutoff for them and the slab. Atoms count as bonded within 1.22 times the sum of their covalent radii plus 0.1 Å, and hollows of different stacking aren't told apart. Wavenumbers are with the slab held still, so by the reduced mass the stretch of a bond to one of its atoms is too low, by up to about half where that atom is much the lighter.", "search": "The learned potential PET-MAD relaxed 112 starts, which were made by docking it at random sites. It then tried 96 changes to the lowest. Another learned potential relaxed 144 more starts. DFT relaxed 2 of the proposed structures.", "known_errors": ["Against 9 binding energies of H, O and small molecules on Ru, Rh and Ir, derived from measurements, the mean absolute error was 0.33 eV (29% of the mean size) in rev-vdW-DF2, 0.49 (43%) in r²SCAN+rVV10, 0.33 (29%) in optB88-vdW and 0.29 (25%) in RPBE. In rev-vdW-DF2, all of them were too strong. RPBE's error is mostly that of NH₃ and two alkanes, which it binds too weakly or not at all. In rev-vdW-DF2, 7 differences between them of over 0.2 eV (0.61 on average) were 25% off, and 100% had the right sign. So rev-vdW-DF2 missed our pass mark (0.2 eV and 25%, with differences under 50% off and 85% right in sign). Trends between faces are barely tested. No measured case had a halogen, a precursor or a large ligand, or was on Mo or a compound.", "A random 75 early fragments were searched again, about three times as hard and from another seed. In rev-vdW-DF2 that found a state over 0.1 eV lower (3% of a mean formation energy) in 6 of them, by at most 0.8 eV. The larger ones among them had had about 50 to 65 starts on PET-MAD, where later ones have 112."], "first_starts_that_became_something_else_on_PET-MAD": {"CHCHCCHC* + H*": 7, "CHCHCCCH* + H*": 5, "CHCHCHCHC*": 4, "cyclo[CCHCHCHCH]*": 3, "others": 3}, "formation_energy_eV": {"reaction": "5 CH4(g) → CHCHCCHCH* + 8 H2(g)", "rev-vdW-DF2": 3.8, "r²SCAN+rVV10": 4.15, "optB88-vdW": 3.9, "RPBE": 5.75, "range": "1.95 eV, 44% of their mean size (0.35 eV without RPBE)", "signs": "agree"}, "in_rev-vdW-DF2": {"bonded": "C to 2 Rh (×3); C to 1 Rh (×2)", "bonds_to_the_slab_Å": {"C1–Rh(s)": [2.02, 2.09], "C3–Rh(s)": [2.52], "C5–Rh(s)": [2.02, 2.06], "C6–Rh(s)": [2.52], "C8–Rh(s)": [2.02, 2.09]}, "own_bonds_Å": {"C1–H2": 1.1, "C1–C3": 1.43, "C3–H4": 1.1, "C3–C5": 1.44, "C5–C6": 1.44, "C6–H7": 1.1, "C6–C8": 1.43, "C8–H9": 1.1}, "bader_charge_e": -0.57, "bader_charges_e": {"C1": -0.22, "H2": 0.05, "C3": -0.06, "H4": 0.04, "C5": -0.2, "C6": -0.06, "H7": 0.04, "C8": -0.22, "H9": 0.05}, "work_function_eV": {"clean": 5.37, "with_it": 4.81}, "d_band_centre_of_the_bonded_atoms_when_clean_eV": -1.7, "largest_move_of_a_slab_atom_Å": 0.14, "wavenumbers_cm-1": "123 214 229 354 356 391 475 488 518 528 603 711 723 838 874 966 1030 1151 1162 1176 1193 1345 1374 2964 2965 2986 2987", "poses_and_their_eV_above_it_on_the_structures_mesh": [["C to 2 Rh (×3); C to 1 Rh (×2)", 0.0], ["C to 2 Rh (×3); C to 1 Rh (×2)", 0.52]], "structure_Å": "C1 0.00 0.00 1.61; H2 -0.06 -0.83 2.33; C3 -0.51 1.27 2.02; H4 -1.19 1.30 2.89; C5 -0.03 2.52 1.51; C6 -0.52 3.77 2.02; H7 -1.19 3.74 2.89; C8 0.00 5.04 1.61; H9 -0.06 5.87 2.33; Rh(s) -1.41 -0.20 0.09; Rh(s) 1.31 -0.18 0.08; Rh(s) -1.51 2.52 0.08; Rh(s) 1.36 2.52 0.04; Rh(s) -1.41 5.24 0.09; Rh(s) 1.31 5.22 0.08"}, "run_times": ["a search for a fragment's poses with the learned potential PET-MAD (89 atoms): 875 s on 16 vCPUs (Intel Xeon).", "relaxations with a learned potential, and not DFT (89 atoms): 25 s on one shared H100.", "rev-vdW-DF2 relaxation of a slab, 3 runs (80 to 89 atoms): 67 to 286 s each on 16 vCPUs (AMD EPYC, Intel Xeon).", "rev-vdW-DF2 single point on a slab, with a search for lower electronic states, 3 runs (80 to 89 atoms): 36 to 879 s each on 16 vCPUs (AMD EPYC, Intel Xeon).", "r²SCAN+rVV10 single point on a slab, with a search for lower electronic states, 2 runs (80 to 89 atoms): 157 to 255 s each on 16 vCPUs (AMD EPYC).", "optB88-vdW single point on a slab, with a search for lower electronic states, 2 runs (80 to 89 atoms): 129 to 151 s each on 16 vCPUs (Intel Xeon).", "RPBE single point on a slab, with a search for lower electronic states, 2 runs (80 to 89 atoms): 74 to 153 s each on 16 vCPUs (Intel Xeon).", "rev-vdW-DF2 force constants of an adsorbate by finite differences in the DFT code, 2 runs (89 atoms): 1,446 to 1,494 s each on 16 vCPUs (Intel Xeon)."]}